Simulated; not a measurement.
{"formula": "BaAu2O4", "space_group": "I4_1/a", "property": "surface energy and band edges", "of": {"face": "(1 1 0)", "termination": "half a plane of Au, with O at 0.61 Å beneath it as cut"}, "method": {"name": "r²SCAN on a slab", "program": "dft", "known_error": "In our r²SCAN tests on ten faces, ionisation energies were 0.8 eV too low on average and up to 1.7 (MgO and ZnO), and seven faces' affinities 0.4 eV off on average and up to 1.2; the surface energy is untested."}, "notes": ["The band edges are the crystal's own, and leave out the face's states in the gap.", "The cut leaves half of one plane on each side, and a face that ends in a whole plane can have very different values.", "The slab is bare and stoichiometric. A learned potential (PET-OMat) chose its cut and starting positions, from which r²SCAN relaxed it, with its middle held. A reconstruction may have been missed.", "The values leave out spin–orbit coupling.", "The remaining notes are on the crystal's structure and ground state.", "In our tests on compounds of Rh, Ir, Pd, Pt or Au with oxygen or a halogen, the gap in r²SCAN was typically 30 to 50% narrower than HSE06's, which may itself be too wide."], "caution": "Some of these results are doubtful; see the notes after them.", "structure": {"origin_choice": 2, "cell": {"a": 6.472, "c": 10.27}, "sites": [["Ba", "4a", 0, 0.25, 0.125], ["Au", "8d", 0, 0, 0.5], ["O", "16f", 0.1491, 0.0153, 0.3291]], "relaxed_in": "r²SCAN", "starting_structure": "a measured one from the Crystallography Open Database", "slab": {"atoms": 140, "thickness_A": 22.9, "surface_cell": {"a": 6.88, "b": 13.76, "gamma": 83.4}}}, "values": {"surface_energy_J_per_m2": 1.08, "ionisation_energy_eV": 5.45, "electron_affinity_eV": 3.61, "ionisation_energy_hse06_eV": null, "electron_affinity_hse06_eV": null, "gap_at_face_eV": 0.57, "filled_surface_states_above_valence_top_eV": 0.32, "empty_surface_states_below_conduction_bottom_eV": 0.95, "tensile_surface_stress_averaged_over_directions_N_per_m": 0.9, "outer_atoms_move_out_from_slab_middle_A": {"Au": -0.11}}, "ground_state": {"method": "r²SCAN", "program": "dft", "energy_above_hull_meV_per_atom": 0, "magnetic_order": "none"}, "notes_on_the_results": {"notes": ["Relaxing forms new O–O bonds of 1.31 Å.", "It moves O atoms by up to 1.9 Å, so the values are of a face that has rearranged, and may no longer end as it was cut.", "The crystal has no moments, but the slab lies lower with spin, which was started as parallel moments on the O atoms that had paired up. No other start was tried. It ends with some spins opposed to the others, and a net moment of 0.0 μB. Within atomic spheres, the moments' sizes are 0.29 to 0.32 μB on 4 paired O, 0.23 μB on 2 Au and 0.34 μB on 2 other O.", "HSE06 wasn't run on this slab, and so gives no band edges, but it gives the crystal a gap of 3.10 eV.", "The cut breaks 8.5 Au–O (2.01 Å) and 8.5 Ba–O (2.76 to 2.77 Å) bonds per nm², for the two new faces together."]}, "run_times": {"this_property": ["The learned potential PET-OMat, first guess at the structure, which DFT may not use (14 atoms): 8 s on 4 vCPUs (Intel Xeon).", "The learned potential PET-OMat, screening and relaxations of candidate slabs, 3 runs (at most 128 atoms): from 83 s (1 face) to 6.6 min (12 faces) on 16 vCPUs (Intel Xeon), summing to 11 min.", "r²SCAN relaxation in a fixed cell, 11 runs (cell with vacuum): from 62 s (56 atoms, 6 k-points, 11 steps) to 25 min (140 atoms, 18 k-points, spin-polarised, 6 steps) on 16 vCPUs, summing to 70 min.", "r²SCAN single point, 27 runs: from 10 s (28 atoms, 30 k-points) to 14 min (140 atoms, 18 k-points, spin-polarised, cell with vacuum) on 16 vCPUs, summing to 1.7 h.", "r²SCAN single point (14 atoms, 60 k-points): 14 s on 4 vCPUs (AMD EPYC).", "r²SCAN single point with band energies, 3 runs (bands at 17 k-points, cell with vacuum): from 96 s (84 atoms, 6 k-points) to 15 min (140 atoms, 32 k-points, spin-polarised) on 16 vCPUs, summing to 21 min.", "r²SCAN single point with band energies, 2 runs (14 atoms, bands at 1 k-point): 7 s (32 k-points) and 9 s (4×4×4 k-mesh) on 4 vCPUs (AMD EPYC).", "HSE06 single point with band energies (14 atoms, 4×4×4 k-mesh, bands at 2 k-points): 23 s on 16 vCPUs (AMD EPYC).", "HSE06 single point, unfinished (56 atoms, 4 k-points, cell with vacuum): 5.0 h on 16 vCPUs (AMD EPYC).", "HSE06 single point, unfinished (84 atoms, 8 k-points, cell with vacuum): 5.0 h on 32 vCPUs (AMD EPYC).", "HSE06 single point (84 atoms, 6 k-points, cell with vacuum): 4.7 h on 32 vCPUs (AMD EPYC).", "Together these used 445 vCPU-hours.", "These runs were for 6 cuts of its faces together."]}}